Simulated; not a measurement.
{"formula": "RbNaAu2Se2", "space_group": "Amm2", "property": "Mössbauer parameters", "of": {"nucleus": "197Au"}, "method": {"name": "r²SCAN+rVV10", "program": "dft", "known_error": "Those of linear gold(I) were 11 to 38% too small, and those of square-planar gold(III) up to 1.9 mm/s off, most of all where the measured one is near zero."}, "notes": ["Spin–orbit coupling is left out, which can move the gradients at and beside Au. In our tests it moved some heavy elements' by next to nothing, and Bi's in Bi₂Se₃ by over half.", "The line was fitted to shifts from −1.47 to +2.45 mm/s, so one outside that range may be further off.", "The remaining notes are on the crystal's structure and ground state.", "The gap in r²SCAN+rVV10 is typically 20 to 30% too narrow, by our tests.", "With spin–orbit coupling a gap in r²SCAN+rVV10 is usually too narrow, so it needn't be nearer the real one than the gap without."], "values": {"sites": {"Au": {"isomer_shift_mm_per_s": null, "quadrupole_splitting_mm_per_s": -4.84, "Vzz_1e21_V_per_m2": -45.6, "asymmetry": 0.04, "Vzz_axis": "towards a neighbouring Se"}}}, "structure": {"cell": {"a": 6.272, "b": 6.328, "c": 8.655}, "sites": [["Rb", "2a", 0, 0, 0], ["Na", "2b", 0.5, 0, 0.32], ["Au", "4c", 0.2417, 0, 0.6163], ["Se", "2a", 0, 0, 0.3923], ["Se", "2b", 0.5, 0, 0.8252]], "relaxed_in": "r²SCAN+rVV10", "starting_structure": "a calculated one from the Open Quantum Materials Database"}, "ground_state": {"method": "r²SCAN+rVV10", "program": "dft", "energy_above_hull_meV_per_atom": 50, "magnetic_order": "none"}, "notes_on_the_results": {"notes": ["The parameters are for atoms at rest. Velocities are for the γ ray of 77.3 keV. The splitting has the sign of eQVzz, for the ground level's tabulated quadrupole moment Q of +547 mb (Stone, IAEA, INDC(NDS)-0833, 2021).", "At Au the isomer shift comes out as +2.47 mm/s.", "By Löwdin's projections in the DFT code, Au's d orbitals hold 9.74 electrons, and dxy + dx²−y² − (dxz + dyz)/2 − dz² is +0.21, with z along the axis of Vzz. These counts move charge from anions to cations, so they compare only between sites with like neighbours, and to about 0.03 electron. A positive imbalance makes Vzz more positive, but uneven p orbitals, which aren't counted, often outweigh it.", "The isomer shift is against a source in Pt, from the density at the nucleus by a straight line that is fitted to the measured shifts of 12 sites. It misses those by nearly a fifth of their range, so the shift isn't given as a value."]}, "run_times": {"this_property": ["r²SCAN+rVV10 single point with electric field gradients (6 atoms, 216 k-points): 16 s on 4 vCPUs (Intel Xeon).", "r²SCAN+rVV10 single point (6 atoms, 216 k-points): 41 s on 4 vCPUs (Intel Xeon).", "Together these used 3.8 vCPU-minutes."]}}